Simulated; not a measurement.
{"formula": "ScZrMoO6", "space_group": "P4_2nm", "property": "a calculation that gave no result", "of": {"calculation": "magnetocrystalline anisotropy", "settings": {"functional": "r2SCAN", "self-consistent": false}}, "method": {"name": "magnetocrystalline anisotropy, for the crystal as relaxed in r²SCAN+U (U = 2.7 eV on Mo)", "program": "dft"}, "notes": ["The remaining notes are on the crystal's structure and ground state.", "The gap in r²SCAN+U may be too narrow, but a U on Mo or W can also open a gap in a crystal that is really a metal.", "r²SCAN+U can choose the wrong magnetic order, or give one to a crystal that really has none.", "A U can give moments to a compound with one d electron that really has none, as it does the metal SrVO₃, and VO₂, whose ions really pair."], "structure": {"cell": {"a": 4.751, "c": 9.599}, "sites": [["Sc", "2a", 0, 0, 0], ["Zr", "2a", 0, 0, 0.3408], ["Mo", "2a", 0, 0, 0.6703], ["O", "4c", 0.1926, 0.1926, 0.8297], ["O", "4c", 0.1921, 0.1921, 0.509], ["O", "4c", 0.2143, 0.2143, 0.1713]], "relaxed_in": "r²SCAN+U (U = 2.7 eV on Mo)", "starting_structure": "a calculated one from the Alexandria database"}, "ground_state": {"method": "r²SCAN+U", "program": "dft", "energy_above_hull_meV_per_atom": 57, "magnetic_order": "antiferromagnetic"}, "notes_on_the_results": {"notes": ["The anisotropy is not settled, since second variation couldn't be solved, and self-consistent runs alone aren't made for an order of so low a symmetry. The finest k-mesh has 32 points, with a smearing of 0.05 eV."]}, "run_times": {"this_calculation": ["r²SCAN single point with force-theorem magnetic anisotropy, stopped by an error (36 atoms, 45 k-points, spin-polarised): 2.5 min on 16 vCPUs (AMD EPYC).", "r²SCAN single point, 2 runs (36 atoms, spin-polarised): 28 s (45 k-points) and 34 s (32 k-points) on 16 vCPUs (AMD EPYC).", "pymatgen, Ewald sums of magnetic dipoles: 2 s on 4 vCPUs (AMD EPYC).", "Together these used 57 vCPU-minutes."]}}